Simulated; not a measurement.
{"formula": "CaAuZnAl2", "space_group": "Imm2", "property": "optical response and colour of a metal", "method": {"name": "r²SCAN", "program": "dft", "known_error": "In our tests on 21 metals, its reflectance near 633 nm missed the measured one by 4 percentage points in the median, but by 19 to 28 in copper, TiN and AuAl₂, and in an earlier test by 38 in VN."}, "notes": ["The spectrum is that of independent particles, without local fields or spin–orbit coupling. The free electrons' damping isn't calculated, but taken as 0.1 eV. The transitions between bands are smeared by 0.1 eV, and their lifetimes, which would smooth peaks and dips, are left out.", "A reflectance is a flat surface's at normal incidence, and the colour is that of its mirror reflection in daylight. They and ε are means over polarisations. The film is free-standing and has that mean ε, and the sunlight is AM1.5G. The sphere is far smaller than the wavelength, and a value for a range is a mean over photon energy.", "r²SCAN puts the filled d bands of Au too high, so any transitions from them begin too low, in a true metal by some tenths of an eV.", "The lowest plasmon is taken as the first energy at which ε₁ rises through zero with an ε₂ under 2, or under 5 if that zero is sharp. The strongest peak of energy loss can lie far higher. Over 8 eV ε₁ often grazes zero, so the plasmon can be many eV wide, and another zero could have counted. Its energy hasn't been tested against measurement."], "values": {"unscreened_plasma_energy_of_free_electrons_eV": 6.32, "least_unscreened_plasma_energy_over_polarisations_eV": 5.87, "polarisation_of_plasmon_and_onset": "along c", "lowest_plasmon_eV": 11.71, "interband_onset_eV": null, "reflectance_percent": {"450 nm": 55, "550 nm": 60, "633 nm": 64, "650 nm": 64}, "permittivity_at_633_nm": {"ε1": -8.9, "ε2": 18}, "interband_ε2": {"0.5 eV": 38, "0.75 eV": 22, "1 eV": 20, "1.25 eV": 23, "1.5 eV": 20, "2 eV": 17, "3 eV": 12, "5 eV": 4.3}, "plasmonic_quality_−ε1/ε2_at_633_nm": 0.48, "colour_CIELAB": {"L*": 82, "a*": 2, "b*": 6, "C*": 6}, "sunlight_absorbed_by_an_opaque_piece_percent": 33, "daylight_through_a_10_nm_film_percent": 29, "width_of_hyperbolic_range_eV": 0.0, "absorption_of_a_small_sphere_in_water_um2_per_um3": {"400 to 700 nm": 19, "700 to 1350 nm": 5.2}, "mean_interband_ε2_from_800_to_2500_nm": 23}, "structure": {"cell": {"a": 4.178, "b": 4.226, "c": 11.283}, "sites": [["Ca", "2a", 0, 0, 0], ["Au", "2a", 0, 0, 0.3931], ["Zn", "2b", 0, 0.5, 0.2493], ["Al", "2a", 0, 0, 0.6148], ["Al", "2b", 0, 0.5, 0.7573]], "relaxed_in": "r²SCAN", "starting_structure": "a calculated one from the Alexandria database"}, "ground_state": {"method": "r²SCAN", "program": "dft", "energy_above_hull_meV_per_atom": 57, "magnetic_order": "none"}, "notes_on_the_results": {"notes": ["The free electrons' plasma energy is 6.32 eV (6.4 along a, 5.9 along b and 6.6 along c). The plasmon is given for light polarised along c, where the crystal conducts best. With the transitions between bands, the lowest plasmon lies at 11.71 eV, where that polarisation's ε₁ rises through zero and ε₂, with the free electrons' part, is 0.75.", "For light polarised along c, the ε₂ of the transitions between bands is already over 1 at 0.3 eV, the lowest energy that is looked at, so no onset is given. A clear window, in which it stays under 1 just above the plasmon, is looked for only where the plasmon lies under 5 eV.", "At 633 nm, depending on the polarisation, it reflects 65% along a, 65% along b and 61% along c, a contrast of 4 points.", "The absorption of a small sphere of it in water has no strong, clear peak between 0.5 and 5 eV, but rises to 120 μm² per μm³ by 5 eV. The sphere's plasmon needs ε₁ near −3.5 and a small ε₂."]}, "run_times": {"this_property": ["r²SCAN single point with independent-particle optics (5 atoms, 576 k-points, 60 bands, k·p interpolation between the k-points): 1.9 min on 4 vCPUs (Intel Xeon)."]}}